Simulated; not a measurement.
{"formula": "Na2ReBr6", "space_group": "R-3", "property": "orbital make-up of the electronic states", "method": {"name": "r²SCAN+rVV10, with Löwdin's projections of the states", "program": "our DFT code", "known_error": "In our tests on 61 crystals, our DFT code and VASP agreed within 0.05 eV on a centre and 1 point on a share nine times in ten, but another choice of orbitals often changes a share by 10 to 60% of itself, and typically moves a centre by 0.1 eV, or by 0.3 for an early metal's d and 0.7 for a metal's p."}, "notes": ["Our DFT code projects the states on free atoms' orbitals, made orthogonal by Löwdin's method, and our own script averages over energy, so counts and shares are approximate.", "A shell's centre is the mean energy of the middle 80% of its filled states, over all its element's atoms, and its marks are the means around their 10% and 90% points. Its count includes its share of the bonds, so a formally empty shell has one too.", "Energies are from the valence-band top, and states are counted down to −12 eV, or −17 for Br 4p. A shell may have gaps between its marks, so its centre is a mean and needn't be a level. Weight in a distant band can pull a mark far out, and the centre too.", "The shares of the highest filled and the lowest empty state are means over any states that are degenerate with them. Those within 0.3 eV can differ, since a flatter band nearby can outweigh that state.", "The rest of the states lies in shells that aren't named, such as most elements' outer s, or in no orbital, as between the atoms. Most metals' empty p shells aren't projected on, so their neighbours' counts and shares take in part of that weight.", "These states are calculated without spin–orbit coupling, which would split Br 4p and Re 5d.", "The remaining notes are on the crystal's structure and ground state.", "Without a U, the gap in r²SCAN+rVV10 of a compound with moments on an open d shell can be several times too narrow.", "With spin–orbit coupling a gap in r²SCAN+rVV10 is usually too narrow, so it needn't be nearer the real one than the gap without.", "The magnetic orders were compared without spin–orbit coupling, which is strong on Re, and can change which is lowest.", "r²SCAN+rVV10 can choose the wrong magnetic order, or give one to a crystal that really has none."], "values": {"filled_shells": {"Re 5d": {"electrons_per_atom": 5.1, "centre_eV": -2.78, "lower_mark_eV": -4.2, "upper_mark_eV": -0.2}, "Br 4p": {"electrons_per_atom": 5.4, "centre_eV": -2.23, "lower_mark_eV": -4.1, "upper_mark_eV": -0.9}}, "shares_within_0.3_eV_of_the_valence_band_top_percent": {"Br 4p": 50, "Re 5d": 48, "the rest": 2}, "shares_within_0.3_eV_of_the_conduction_band_bottom_percent": {"Re 5d": 77, "Br 4p": 19, "the rest": 4}, "shares_of_the_highest_filled_state_percent": {"Br 4p": 53, "Re 5d": 46, "the rest": 1}, "shares_of_the_lowest_empty_state_percent": {"Re 5d": 81, "Br 4p": 14, "the rest": 5}}, "structure": {"cell": {"a": 7.028, "c": 17.907}, "sites": [["Na", "6c", 0, 0, 0.3163], ["Re", "3a", 0, 0, 0], ["Br", "18f", 0.0315, 0.3059, 0.0826]], "relaxed_in": "r²SCAN+rVV10", "starting_structure": "a calculated one, made by putting other elements into a structure from the Materials Project or the Crystallography Open Database and relaxing it with the learned potential PET-OMat"}, "ground_state": {"method": "r²SCAN+rVV10", "program": "our DFT code", "energy_above_hull_meV_per_atom": 0, "magnetic_order": "antiferromagnetic"}, "run_times": {"this_property": ["Our DFT code, r²SCAN+rVV10 single point with density of states (18 atoms, 48 k-points, 384-point k-mesh for the density of states, spin-polarised): 81 s on 16 vCPUs (Intel Xeon)."]}}